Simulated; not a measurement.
{"formula": "Ti7SiN8", "space_group": "Fm-3m", "property": "dilute substitutional solute", "of": {"solute": "V"}, "method": {"name": "r²SCAN supercell, relaxed in a fixed cell and corrected for its strain", "program": "dft", "known_error": "In pure non-magnetic metals, plain r²SCAN missed 22 measured heats of solution by 0.13 eV on average and up to 0.5, 32 changes of volume by 0.6 Å³ and up to 3.8, with transition metals' the worst, and 18 bindings with a vacancy by 0.07 eV and up to 0.2, and all three heats at saturation were 0.3 to 0.7 eV too high; no compound was checked."}, "notes": ["One atom of V took the place of one of Si or Ti or N in a supercell of 96 atoms that repeats every 10.3 Å, and the atoms were relaxed in the fixed cell. Each of five unlike sites was calculated.", "No site between the atoms was calculated. Each relaxation kept its starting symmetry, so a lower form with less would have been missed. Zero-point motion and the entropy of vibrations are left out.", "An element's sites are numbered in the order in which the structure lists them."], "structure": {"cell": {"a": 8.403}, "sites": [["Ti", "4a", 0, 0, 0], ["Ti", "24d", 0, 0.25, 0.25], ["Si", "4b", 0.5, 0.5, 0.5], ["N", "8c", 0.25, 0.25, 0.25], ["N", "24e", 0.2688, 0, 0]], "relaxed_in": "r²SCAN", "starting_structure": "an ordered model of a disordered alloy, made by putting other elements into a structure from the Materials Project or the Crystallography Open Database and relaxing it with the learned potential PET-OMat"}, "values": {"replaces": "Si", "heat_of_solution_from_its_element_eV": -3.52, "chemical_potential_of_the_replaced_atom_for_that_heat_from_its_element_eV": 0.0, "heat_of_solution_at_saturation_eV": -2.13, "change_of_volume_Å3_per_solute_atom": 1.8, "solute_moment_μB": 1.0}, "ground_state": {"method": "r²SCAN", "program": "dft", "energy_above_hull_meV_per_atom": 175, "magnetic_order": "none"}, "notes_on_the_results": {"notes": ["Its heat of solution on Si is −3.52 eV, counted from bcc V (space group Im-3m), so dissolving it gives off heat. That is for the growth of the host that favours the solute most, with a chemical potential, counted from the element at 0 K, of 0.00 eV for Si, in equilibrium with solid Si₃N₄ from the Materials Project and solid TiN from the Materials Project. It would be −0.54 eV on Ti1, −0.53 eV on Ti2, 5.14 eV on N2 and 7.47 eV on N1, in the growth that favours each. At saturation the heat on Si is −2.13 eV, with chemical potentials, counted from the elements at 0 K, of −1.39 eV for V and 0.00 eV for Si, in equilibrium with solid Si₃N₄ from the Materials Project, solid TiN from the Materials Project and solid VSi₂ from the Materials Project. With little or no cost even then, it may dissolve far beyond the dilute limit, or form a compound that isn't listed. The host lies 175 meV per atom above its competing phases, which set the chemical potentials. Its own atoms' are on average that much higher, and one element's may be several times that, which would shift the heats.", "Relaxing moves the nearest atoms: 6 N by 0.19 Å outwards on average. By the cell's stress and the host's bulk modulus, each atom of V would swell the crystal by 1.8 Å³, or 19% of a mean atom's volume. The V has a moment of 1.04 μB. A real solute's may fluctuate or be screened, which this calculation can't show, and its size and heat depend on it. The cell has a net moment of 0.27 μB, against the solute's."]}, "run_times": {"this_property": ["Choice of a supercell: 2 s on 16 vCPUs (AMD EPYC).", "r²SCAN single point, 3 runs (16 atoms, 1,152 k-points): 61 to 81 s each on 4 vCPUs (AMD EPYC), summing to 3.4 min.", "r²SCAN single point, 10 runs (96 atoms): from 51 s (3×3×3 k-mesh, spin-polarised) to 7.3 min (192 k-points, spin-polarised) on 16 vCPUs (AMD EPYC), summing to 40 min.", "r²SCAN relaxation in a fixed cell, 17 runs (96 atoms, 3×3×3 k-mesh): from 40 s (4 steps) to 14 min (spin-polarised, 18 steps) on 16 vCPUs (AMD EPYC), summing to 64 min.", "Together these used 28 vCPU-hours.", "Its runs, timed or not, include those on the perfect crystal, but not any shared ones behind its elements' energies and its competing phases."]}}